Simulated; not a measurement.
{"formula": "Ag3SnSb", "space_group": "P2_1/m", "property": "electric field gradients and quadrupole couplings", "method": {"name": "r²SCAN", "program": "dft", "known_error": "In our tests on 74 crystals, 83 quadrupole couplings of various elements lay typically 10% from the measured ones, and within 25% four times in five, though small ones can be far off."}, "notes": ["The gradients are for atoms at rest. Vzz is the tensor's principal value of largest size. A coupling is the size of eQVzz/h, for the isotope's tabulated quadrupole moment Q (Stone, IAEA, INDC(NDS)-0833, 2021). A site's number counts its element's sites in the structure's order.", "Spin–orbit coupling is left out, which can move the gradients at and beside Sn and Sb. In our tests it moved some heavy elements' by next to nothing, and Bi's in Bi₂Se₃ by over half."], "caution": "Some of these results are doubtful; see the notes after them.", "values": {"sites": {"Ag1": {"Vzz_1e21_V_per_m2": -0.73, "asymmetry": 0.92}, "Ag2": {"Vzz_1e21_V_per_m2": 1.11, "asymmetry": 0.51}, "Ag3": {"Vzz_1e21_V_per_m2": 1.05, "asymmetry": 0.48}, "Sn": {"Vzz_1e21_V_per_m2": 6.38, "asymmetry": 0.55}, "Sb": {"Vzz_1e21_V_per_m2": 6.75, "asymmetry": 0.63, "Vzz_axis": "along a", "isotope": "121Sb", "quadrupole_coupling_size_MHz": 88.7, "highest_NQR_line_MHz": 25.0}}}, "structure": {"cell": {"a": 5.896, "b": 4.34, "c": 8.555, "beta": 100.59}, "sites": [["Ag", "2e", 0.0456, 0.25, 0.223], ["Ag", "2e", 0.1458, 0.25, 0.5827], ["Ag", "2e", 0.563, 0.25, 0.2386], ["Sn", "2e", 0.6628, 0.25, 0.6068], ["Sb", "2e", 0.2445, 0.25, 0.9427]], "relaxed_in": "r²SCAN", "starting_structure": "a calculated one from the Alexandria database"}, "ground_state": {"method": "r²SCAN", "program": "dft", "energy_above_hull_meV_per_atom": 114, "magnetic_order": "none"}, "notes_on_the_results": {"notes": ["By Löwdin's projections, Sb's p orbital along the axis of Vzz holds 1.13 electrons, and the two across it 1.24 each on average. These counts move charge from anions to cations, so they compare only between sites with like neighbours, and to about 0.03 electron. In our tests an imbalance of under 0.2 electron followed the gradient poorly.", "At Ag1, Ag2, Ag3 and Sn, a coarser mesh of k-points may change the gradient by up to a quarter, or by 0.04 × 10²¹ V/m² where it is small.", "Where the asymmetry is near 1, Vzz's sign and axis say little."]}, "run_times": {"this_property": ["r²SCAN single point with electric field gradients, 2 runs (10 atoms): 28 s (880 k-points) and 61 s (1,848 k-points) on 16 vCPUs (Intel Xeon).", "r²SCAN single point (10 atoms, 420 k-points): 21 s on 16 vCPUs (Intel Xeon).", "Together these used 29 vCPU-minutes."]}}